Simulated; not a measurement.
{"formula": "MgBeSi2As4", "space_group": "I-4", "property": "Bader charges", "method": {"name": "r²SCAN, with Bader's analysis of the density", "program": "our DFT code", "known_error": "In our tests on over 100 crystals, our DFT code's and VASP's mean charges of an element differed by 0.01 e in the median, and by about 0.3 e at most, in perchlorates, where our DFT code's match a calculation with all the electrons."}, "notes": ["Sites are numbered by element in the order of the structure's list, and are given only where an element's atoms differ by 0.05 e or more.", "A Bader charge is not an oxidation state: in a salt it's usually smaller, and in an alloy it also counts how the atoms share the space.", "Our own script averages the atoms' charges, and gives any maximum of the density on a bond between two like atoms of a non-metal or metalloid to those atoms.", "The remaining notes are on the crystal's structure and ground state.", "The gap in r²SCAN is typically 20 to 30% too narrow, by our tests."], "structure": {"cell": {"a": 5.576, "c": 10.884}, "sites": [["Mg", "2a", 0, 0, 0], ["Be", "2c", 0, 0.5, 0.25], ["Si", "2b", 0, 0, 0.5], ["Si", "2d", 0, 0.5, 0.75], ["As", "8g", 0.2299, 0.2408, 0.3665]], "relaxed_in": "r²SCAN", "starting_structure": "a calculated one from the Open Quantum Materials Database"}, "values": {"mean_charges_e": {"Mg": 1.59, "Be": 1.57, "Si": 1.29, "As": -1.44}, "charges_of_unlike_sites_e": {"Si1": 1.37, "Si2": 1.22}, "mean_basin_volumes_Å3": {"Mg": 6.7, "Be": 2.9, "Si": 13.8, "As": 33.0}}, "ground_state": {"method": "r²SCAN", "program": "our DFT code", "energy_above_hull_meV_per_atom": 47, "magnetic_order": "none"}, "run_times": {"this_property": ["Our DFT code, r²SCAN single point with Bader charges (8 atoms, 245 k-points): 19 s on 4 vCPUs (AMD EPYC)."]}}